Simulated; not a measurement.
{"formula": "Cs3AsO3", "space_group": "P2_13", "property": "electric field gradients and quadrupole couplings", "method": {"name": "r²SCAN+rVV10", "program": "dft", "known_error": "In our tests on 74 crystals, 83 quadrupole couplings of various elements lay typically 10% from the measured ones, and within 25% four times in five, though small ones can be far off."}, "notes": ["The gradients are for atoms at rest. Vzz is the tensor's principal value of largest size. A coupling is the size of eQVzz/h, for the isotope's tabulated quadrupole moment Q (Stone, IAEA, INDC(NDS)-0833, 2021). A site's number counts its element's sites in the structure's order.", "The remaining notes are on the crystal's structure and ground state.", "The gap in r²SCAN+rVV10 is typically 20 to 30% too narrow, by our tests."], "structure": {"cell": {"a": 8.908}, "sites": [["Cs", "4a", 0.018, 0.018, 0.018], ["Cs", "4a", 0.2692, 0.2692, 0.2692], ["Cs", "4a", 0.7725, 0.7725, 0.7725], ["As", "4a", 0.4972, 0.4972, 0.4972], ["O", "12b", 0.0056, 0.1976, 0.468]], "relaxed_in": "r²SCAN+rVV10", "starting_structure": "a guess, made by putting other elements into another crystal's structure, and relaxing or resizing it with learned potentials"}, "values": {"sites": {"Cs1": {"Vzz_1e21_V_per_m2": -1.13, "asymmetry": 0.0, "isotope": "133Cs", "quadrupole_coupling_size_MHz": 0.094, "highest_NQR_line_MHz": 0.02}, "Cs2": {"Vzz_1e21_V_per_m2": 2.29, "asymmetry": 0.0, "isotope": "133Cs", "quadrupole_coupling_size_MHz": 0.19, "highest_NQR_line_MHz": 0.041}, "Cs3": {"Vzz_1e21_V_per_m2": 6.27, "asymmetry": 0.0, "isotope": "133Cs", "quadrupole_coupling_size_MHz": 0.52, "highest_NQR_line_MHz": 0.111}, "As": {"Vzz_1e21_V_per_m2": -20.8, "asymmetry": 0.0, "Vzz_axis": "along ⟨111⟩", "isotope": "75As", "quadrupole_coupling_size_MHz": 157, "highest_NQR_line_MHz": 78.3}, "O": {"Vzz_1e21_V_per_m2": 9.36, "asymmetry": 0.1, "isotope": "17O", "quadrupole_coupling_size_MHz": 5.8, "highest_NQR_line_MHz": 1.74}}}, "ground_state": {"method": "r²SCAN+rVV10", "program": "dft", "energy_above_hull_meV_per_atom": 0, "magnetic_order": "none"}, "notes_on_the_results": {"notes": ["Among the atoms of As, Vzz lies along 4 different directions.", "By Löwdin's projections, As's p orbital along the axis of Vzz holds 1.08 electrons, and the two across it 0.65 each on average. These counts move charge from anions to cations, so they compare only between sites with like neighbours, and to about 0.03 electron. In our tests such counts followed large changes of a gradient, but not always those of about 10%."]}, "run_times": {"this_property": ["r²SCAN+rVV10 single point with electric field gradients (28 atoms, 54 k-points): 29 s on 16 vCPUs (Intel Xeon).", "r²SCAN+rVV10 single point (28 atoms, 54 k-points): 44 s on 16 vCPUs (Intel Xeon).", "Together these used 19 vCPU-minutes."]}}